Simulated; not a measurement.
{"formula": "Pb2Ti3O8", "space_group": "C2/m", "property": "point defect", "of": {"defect": "Pb on Ti's site", "site": ["Ti", "4h", 0, 0.2591, 0.5]}, "method": {"name": "HSE06 supercell at one k-point, with the atoms held where r²SCAN+rVV10 left them after a search in PBEsol, and corrected for its size", "program": "VASP 6.6.1, with our DFT code for the band gap and the permittivities, and pydefect 0.10.1 for the correction", "known_error": "This sort of defect wasn't checked systematically, but donors' levels deeper than 0.1 eV were 0.3 eV from measured ones on average, and anion vacancies' 0.5 eV."}, "notes": ["Charges from +2 to −2 were calculated, in a supercell of 65 atoms whose images lie 9.7 Å apart. There, at one mean-value k-point, away from Γ, VASP relaxed 18 defect structures with PBEsol, and then, with r²SCAN+rVV10, the best at each charge that the defect held. A relaxation stops, often at its first step in the second functional, once it is predicted to gain under 4 meV more in the first or 8 meV in the second, and that gain is counted. One that runs out of steps may have up to 50 meV left. The size correction (after Kumagai and Oba) uses a static permittivity of 27 to 83 by axis. Of two sites it is on the one that is lowest at a charge of 0, by 0.01 eV in PBEsol. Its other charges were started only there, and on another site its levels may differ.", "An electron that might trap itself beside it wasn't sought. This Pb has no valence electron left to give once the defect's charge is 0, so at +2 the further holes are on the host's atoms. Only the nearest neighbours are listed, so longer bonds may be left out.", "In such a compound of Pb and Ti, HSE06's gap may be too wide as well as too narrow, and the levels' depths err with it.", "The remaining notes are on the crystal's structure and ground state.", "The gap in r²SCAN+rVV10 is typically 20 to 30% too narrow, by our tests."], "caution": "Some of these results are doubtful; see the notes after them.", "values": {"host_band_gap_eV": 2.81, "stable_charges": null, "transition_levels": [{"charges": "+2/0", "above_valence_band_eV": null, "below_conduction_band_eV": null}, {"charges": "0/-2", "above_valence_band_eV": 1.34, "below_conduction_band_eV": 1.48}]}, "structure": {"cell": {"a": 12.214, "b": 5.999, "c": 5.133, "beta": 109.71}, "sites": [["Pb", "4i", 0.2933, 0, 0.8368], ["Ti", "2a", 0, 0, 0], ["Ti", "4h", 0, 0.2591, 0.5], ["O", "4i", 0.0874, 0, 0.3974], ["O", "4i", 0.4022, 0, 0.5365], ["O", "8j", 0.0905, 0.2273, 0.8908]], "relaxed_in": "r²SCAN+rVV10", "starting_structure": "a calculated one, made by putting other elements into a structure from the Materials Project or the Crystallography Open Database and relaxing it with the learned potential PET-OMat"}, "ground_state": {"method": "r²SCAN+rVV10", "program": "our DFT code", "energy_above_hull_meV_per_atom": 39, "magnetic_order": "none"}, "notes_on_the_results": {"notes": ["VASP then ran HSE06 on six of the defect's structures and on the perfect cell, with the atoms held. Those are the states that were stable in r²SCAN or might become so, and the hybrid hasn't tested any other charge. The valence-band top is the perfect cell's highest level, moved by r²SCAN's step from its k-point to the true top, and the gap of 2.8 eV is HSE06's by our DFT code. These values leave out spin–orbit coupling, which narrows the ground state's gap by 0.06 eV.", "The study in r²SCAN has these doubts. At a charge of +2, but for the move of the valence-band top to HSE06's, holes are bound hardly more deeply than in the perfect crystal, if at all, and may lie on the host. So that charge isn't counted. The charge +1 misses being stable by 0.16 eV. But its hole is taken to move with the valence-band top from r²SCAN to HSE06, which adds 0.37 eV, while those at +2 aren't, in much the same structure. So it may be stable, and its energy and levels aren't settled. Whether a charge more positive than 0 is stable isn't known, since that turns on an energy that this method can't give. The hybrid ran only on its structures, so a level beside a charge of +2 isn't settled here either.", "As the Fermi level rises through the gap, the defect's charge seems to go from +2 to 0, then −2. (+2/0) isn't settled, and came out 0.21 eV above the valence-band top and 2.61 eV below the conduction-band bottom. It takes more than one electron at once (negative U), and there the charge +1 lies 0.28 eV higher. (0/−2) lies 1.34 eV above the valence-band top and 1.48 eV below the conduction-band bottom. It takes more than one electron at once (negative U), and there the charge −1 lies 0.44 eV higher.", "Counting from the valence-band top, the study from r²SCAN+rVV10's energies, in the same gap, has (+2/0) at 0.17 eV; (0/−2) at 1.16 eV. Not all of that study's levels are settled.", "At a charge of 0, it has 6 O at 2.11 to 2.25 Å, where Ti had 6 O at 1.92 to 2.05 Å. At a charge of −2, it has 6 O at 2.33 to 2.52 Å, where Ti had 6 O at 1.92 to 2.05 Å, and lies 0.4 Å off the site, and one O atom has moved 0.8 Å away from the defect's site. At a charge of +2, it has 6 O at 2.11 to 2.28 Å, where Ti had 6 O at 1.92 to 2.05 Å.", "That near the valence-band top, and at so high a charge, (+2/0) may not lie in the gap at all, given the error of the correction for the cell's size."]}, "run_times": {"this_property": ["Our DFT code, r²SCAN single point, 2 runs (13 atoms): 8 s (60 k-points) and 14 s (240 k-points) on 4 vCPUs (Intel Xeon 6975P-C).", "Our DFT code, r²SCAN single point with band energies, 3 runs (13 atoms): from 10 s (60 k-points, bands at 10 k-points) to 32 s (60 k-points, bands at 116 k-points) on 4 vCPUs, summing to 56 s.", "Our DFT code, HSE06 single point (13 atoms, 60 k-points): 39 s on 16 vCPUs (AMD EPYC).", "Our DFT code, r²SCAN DFPT Γ-point phonons, permittivity and Born charges with their ground state (13 atoms, 84 k-points, further k-points of its own for the field's response): 1.9 min on 4 vCPUs (Intel Xeon Platinum 8488C).", "pydefect, finite-size charge corrections, 29 runs: 2 to 5 s each on 4 vCPUs (AMD EPYC), summing to 69 s.", "Its runs, timed or not, include those on the perfect crystal, and the semilocal search for the defect's structures."]}}